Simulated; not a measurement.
{"formula": "AuTeI", "space_group": "P2_1/c", "property": "relaxed structure and ground state", "method": {"name": "r²SCANh", "program": "dft", "in_general": "The crystal is relaxed with density functional theory in a plane-wave PAW code, using r²SCANh, a hybrid of r²SCAN with a tenth of exact exchange, with spin. DFT starts from a learned potential's guess (PET-MAD or PET-OMat) where that lies near the starting structure, and from the starting structure too where the guess goes far. A few collinear magnetic orders are tried wherever a moment survives, and the relaxation keeps the starting symmetry unless such an order lowers it. All this is at 0 K, for perfectly ordered crystals, without zero-point energy, spin–orbit coupling, a Hubbard U or long-range dispersion forces. Here r²SCAN relaxes each crystal first and searches its magnetic orders. r²SCANh then relaxes it again on a coarser k-mesh, and its energy is corrected to the usual mesh by the change that r²SCAN shows between the two. That leaves an error of about 2 meV per atom in an insulator, and up to 20 in a metal. Where both functionals give a crystal no moments and a gap of over 0.15 eV, and r²SCAN shows that the coarser mesh displaces its structure, that is corrected in the same way.", "caveats": ["Spin–orbit coupling, which is left out, may narrow this gap. In our tests on 207 iodides, pooled over methods from PBE and r²SCAN to hybrids and G₀W₀, it took 0.2 eV off the gap in the median, and up to 0.5."]}, "values": {"volume_Å3_per_atom": 35.07, "density_g_per_cm3": 7.13, "formation_energy_eV_per_atom": -0.175, "band_gap_eV": 1.6, "least_direct_gap_eV": 1.63, "magnetic_order": "none"}, "structure": {"cell": {"a": 7.716, "b": 7.832, "c": 7.266, "beta": 106.59}, "sites": [["Au", "4e", 0.0389, 0.1356, 0.2658], ["Te", "4e", 0.1564, 0.6353, 0.9886], ["I", "4e", 0.3135, 0.0769, 0.1134]], "relaxed_in": "r²SCANh", "starting_structure": "a measured one from the Crystallography Open Database", "before_relaxation": {"space_group": "P2_1/c", "cell": {"a": 7.313, "b": 7.624, "c": 7.255, "beta": 106.26}, "sites": [["Au", "4e", 0.0346, 0.1395, 0.263], ["Te", "4e", 0.172, 0.6301, 0.991], ["I", "4e", 0.3242, 0.0857, 0.1108]]}}, "measured": ["Measured at an unlisted temperature: a = 7.313 Å, b = 7.624 Å, c = 7.255 Å and β = 106.26° (Fenner and Mootz, Journal of Solid State Chemistry, 1978; COD 1510182). The relaxed volume is 8.4% larger. In the measured cell, the relaxed fractional coordinates put every atom within 0.12 Å of its measured place."], "notes_on_the_results": {"notes": ["Relaxed AuTeI: space group P2_1/c, 12 atoms in the primitive cell, 35.07 Å³ per atom, 7.13 g/cm³", "Neighbours: Au has 3 Te (1 at 2.64, 1 at 2.67 and 1 at 2.70 Å) and 3 I (1 at 2.70, 1 at 3.59 and 1 at 3.67 Å) [AuTe₃I square, angles 76 to 101°]. Te has 3 Au (1 at 2.64, 1 at 2.67 and 1 at 2.70 Å). I has 3 Au (1 at 2.70, 1 at 3.59 and 1 at 3.67 Å). The shortest Au–Au distance is 3.96 Å.", "The strongest bonds, judged by their lengths, form layers, and the shortest contact between those is I–I at 3.89 Å.", "DFT ends in this structure both from the starting structure and from a learned potential's guess.", "Formation energy: −0.175 eV per atom, from fcc Au (space group Fm-3m), trigonal Te (space group P3_121) and solid I₂ (space group Cmce).", "Magnetism: no moments.", "r²SCAN had relaxed the crystal to 35.15 Å³ per atom.", "Band gap (r²SCANh): 1.60 eV, indirect, from a point near k = (0.06, 0.31, −0.19) to a point near k = (0, 0.4, 0). At their nearest, the two edges' k-points lie 0.18 Å⁻¹ apart. The least direct gap is 1.63 eV, at a point near k = (0.01, 0.4, 0.08). Spin–orbit coupling, which is left out, may narrow this gap. In our tests on 207 iodides, pooled over methods from PBE and r²SCAN to hybrids and G₀W₀, it took 0.2 eV off the gap in the median, and up to 0.5. On this structure r²SCAN's gap is 1.19 eV, and its least direct gap is 1.22 eV. Here k is in the reciprocal axes of the conventional cell."]}, "run_times": {"this_calculation": ["r²SCAN single point, 3 runs (12 atoms): from 15 s (3×3×3 k-mesh, spin-polarised) to 21 s (12 k-points) on 4 vCPUs, summing to 51 s.", "r²SCAN single point (12 atoms, 128 k-points): 10 s on 16 vCPUs (AMD EPYC).", "r²SCAN relaxation, 2 runs (12 atoms): 23 s (3×3×3 k-mesh, 9 steps) and 24 s (96 k-points, 5 steps) on 16 vCPUs (AMD EPYC).", "r²SCAN relaxation, 2 runs (12 atoms, 16 k-points, 6 steps): 13 to 21 s each on 4 vCPUs (AMD EPYC).", "r²SCANh relaxation (12 atoms, 12 k-points, 7 steps): 60 s on 16 vCPUs (Intel Xeon).", "r²SCAN single point with band energies (12 atoms, 24 k-points, bands at 86 k-points): 12 s on 16 vCPUs (Intel Xeon).", "r²SCAN single point with band energies, 2 runs (12 atoms, 24 k-points): 41 s (bands at 17 k-points) and 67 s (bands at 37 k-points) on 4 vCPUs (Intel Xeon).", "r²SCANh single point with band energies (12 atoms, 36 k-points, bands at 7 k-points): 62 s on 16 vCPUs (AMD EPYC).", "Together these used 64 vCPU-minutes."]}}